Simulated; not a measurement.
{"formula": "NaTl3Mo2O8", "space_group": "P-3m1", "property": "band gap", "method": {"name": "HSE06, without phonons or spin–orbit coupling, but for the values that name the coupling", "program": "dft"}, "notes": ["The change that spin–orbit coupling makes to the gap is from HSE06 made self-consistent with it."], "structure": {"cell": {"a": 6.076, "c": 7.774}, "sites": [["Na", "1a", 0, 0, 0], ["Tl", "1b", 0, 0, 0.5], ["Tl", "2d", "1/3", "2/3", 0.166], ["Mo", "2d", "1/3", "2/3", 0.7136], ["O", "2d", "1/3", "2/3", 0.4865], ["O", "6i", 0.175, 0.825, 0.7918]], "relaxed_in": "r²SCAN", "starting_structure": "a calculated one from the Alexandria database"}, "values": {"band_gap_eV": 4.41, "gap_type": "indirect", "valence_top_at": "Γ", "conduction_bottom_at": "A", "least_direct_gap_eV": 4.59, "least_direct_gap_at": "Γ", "band_gap_with_spin_orbit_eV": 4.22, "least_direct_gap_with_spin_orbit_eV": 4.39}, "ground_state": {"method": "r²SCAN", "program": "dft", "energy_above_hull_meV_per_atom": 0, "band_gap_eV": 3.66, "band_gap_with_spin_orbit_eV": 3.48, "magnetic_order": "none"}, "notes_on_the_results": {"on_the_method": {"known_error": "In our tests on 35 oxides of early transition metals to which it gave over 4 eV, HSE06's gap was always wider than the measured one, mostly an edge of absorption, by 1.0 eV on average."}}, "run_times": {"this_property": ["HSE06 single point with band energies (14 atoms, 18 k-points, bands at 2 k-points): 19 s on 16 vCPUs (Intel Xeon).", "HSE06 single point (14 atoms, 18 k-points): 7 s on 16 vCPUs (AMD EPYC).", "HSE06+SOC single point (14 atoms, 18 k-points): 39 s on 16 vCPUs (AMD EPYC).", "Together these used 17 vCPU-minutes."]}}